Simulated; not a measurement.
{"formula": "KAsOF4", "space_group": "P2_1/c", "property": "refractive index and optical absorption", "method": {"name": "r²SCAN by independent particles, moved to HSE06's gap, without excitons, local fields, phonons or spin–orbit coupling", "program": "dft", "known_error": "In our tests on 54 crystals with direct gaps over 1.2 eV, it missed the refractive index measured below the gap by 3% on average, while Abbe numbers were about a quarter too high, and absorption near the edge was often only half the measured."}, "notes": ["The onsets share the error of HSE06's gap. In our tests on 19 crystals other than halides to which it gave over 6 eV, HSE06 missed the measured gap, mostly an edge of absorption, by 0.65 eV on average, and was usually too narrow.", "The remaining notes are on the crystal's structure and ground state.", "The gap of a halide in r²SCAN is typically 25 to 35% too narrow, by our tests."], "values": {"refractive_index_at_long_wavelengths": 1.47, "electronic_permittivity": 2.16, "refractive_index_at_589_nm": 1.48, "refractive_index_at_589_nm_by_polarisation": {"nearly perpendicular to the bc plane": 1.46, "along b": 1.47, "at 3° from c": 1.49}, "birefringence_at_long_wavelengths": 0.027, "birefringence_at_589_nm": 0.027, "abbe_number": 87, "onset_of_direct_absorption_at_1_per_μm_eV": 6.78, "onset_above_band_gap_eV": 0.38, "onset_of_direct_absorption_at_10_per_μm_eV": 7.46, "direct_absorption_at_589_nm_per_μm": 0, "efficiency_of_an_ideal_solar_cell_0.5_μm_thick_by_direct_absorption_percent": 0.0}, "structure": {"cell": {"a": 5.148, "b": 5.732, "c": 14.287, "beta": 109.79}, "sites": [["K", "4e", 0.1566, 0.1315, 0.1504], ["As", "4e", 0.4808, 0.1207, 0.418], ["O", "4e", 0.3111, 0.1112, 0.5088], ["F", "4e", 0.2455, 0.5789, 0.8367], ["F", "4e", 0.2845, 0.6585, 0.52], ["F", "4e", 0.2681, 0.157, 0.8481], ["F", "4e", 0.3426, 0.6116, 0.1684]], "relaxed_in": "r²SCAN", "starting_structure": "a measured one from the Crystallography Open Database"}, "ground_state": {"method": "r²SCAN", "program": "dft", "energy_above_hull_meV_per_atom": 0, "magnetic_order": "none"}, "notes_on_the_results": {"notes": ["Every transition is moved up by 1.41 eV, which makes the least direct gap 6.51 eV, as in HSE06. The band gap in HSE06 is 6.40 eV, and without phonons nothing is absorbed between the two.", "The transition across r²SCAN's least direct gap, at Γ, is forbidden or nearly so: its Kane energy 2|p|²/m is under 0.01 eV. The first transition at that point whose mean Kane energy is 1 eV or more lies 1.73 eV higher.", "Some polarisation reaches 1 per μm at 6.70 eV, and at 7.12 eV all of them do, a spread of 0.42 eV. The first polarisation lies nearly perpendicular to the bc plane and the last nearly perpendicular to the ab plane, 83° apart.", "Up to 14 eV, the mean ε₂, smoothed, has 6 peaks, of which the lowest in energy and the most prominent are 0.38 at 7.5 eV, 1.3 at 9.2 eV, 3.3 at 13.0 eV and 3.0 at 13.9 eV.", "The mean indices, the absorption, its onsets and the efficiency are from n and k averaged over the three principal polarisations, whose permittivities are the eigenvalues of the complex tensor. The electronic permittivity is the mean of those eigenvalues in the static limit, and so needn't be the mean index squared."]}, "run_times": {"this_property": ["HSE06 single point with band energies (28 atoms, 18 k-points, bands at 6 k-points): 25 s on 16 vCPUs (AMD EPYC).", "r²SCAN single point with independent-particle optics, 2 runs (28 atoms, 48 k-points): 15 s (1 k-point for the optics, 54 empty bands) and 2.9 min (85 empty bands) on 16 vCPUs (AMD EPYC).", "Together these used 57 vCPU-minutes."]}}